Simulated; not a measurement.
{"formula": "Cs2SiS3", "space_group": "C2/m", "property": "band gap under pressure", "method": {"name": "r²SCAN+rVV10, from cells of slightly less and more volume with the shape and atoms relaxed, at 0 K", "program": "our DFT code", "known_error": "In our tests of r²SCAN on nine mostly stiff crystals without moments, the gap's dE/d ln V was on average 1.0 eV from the measured one and its dE/dP 7 meV per GPa, though a soft crystal's error per GPa can be many times that."}, "notes": ["The remaining notes are on the crystal's structure and ground state.", "The gap in r²SCAN+rVV10 is typically 20 to 30% too narrow, by our tests."], "caution": "Some of these results are doubtful; see the notes after them.", "values": {"gap_slope_with_pressure_meV_per_GPa": 35.8, "gap_slope_with_log_volume_eV": -0.68, "least_direct_gap_slope_with_log_volume_eV": -1.04, "hydrostatic_bulk_modulus_GPa": 18.9}, "structure": {"cell": {"a": 13.57, "b": 7.123, "c": 9.83, "beta": 124.89}, "sites": [["Cs", "4i", 0.0782, 0, 0.3569], ["Cs", "4i", 0.2979, 0, 0.1865], ["Si", "4i", 0.3881, 0, 0.8252], ["S", "4g", 0, 0.2734, 0], ["S", "4i", 0.2186, 0, 0.7796], ["S", "4i", 0.392, 0, 0.6174]], "relaxed_in": "r²SCAN+rVV10", "starting_structure": "a calculated one from the Materials Project"}, "ground_state": {"method": "r²SCAN+rVV10", "program": "our DFT code", "energy_above_hull_meV_per_atom": 0, "band_gap_eV": 3.39, "magnetic_order": "none"}, "repeats": [{"of": "a calculation under pressure", "report": ["This is VASP's calculation of the response to pressure, in r²SCAN+rVV10, after the crystal was relaxed again.", "Under pressure: with 2% less and more volume (steps of 0.02 in ln V), and the shape and atoms relaxed, the pressure changes by +0.40 and −0.36 GPa, which is a bulk modulus of 19.0 GPa.", "The r²SCAN+rVV10 gap changes by +14 meV when squeezed and by −13 meV when stretched, so dE/d ln V is −0.68 eV and dE/dP is 35.8 meV per GPa.", "The least direct gap changes by +22 meV when squeezed and by −20 meV when stretched, so its dE/d ln V is −1.04 eV and its dE/dP is 54.7 meV per GPa.", "To allow for noise, this repeat takes a kink 1.5 times as large as a first run would. It may leave a strained cell's shape less fully relaxed, and doesn't refine its search for the band edges."], "run_times": {"this_calculation": ["The learned potential PET-OMat, finite-difference Hessian to precondition DFT's relaxation, 4 runs (12 atoms): 8 to 10 s each on 4 vCPUs (Intel Xeon), summing to 35 s."]}}], "notes_on_the_results": {"notes": ["With 2% less and more volume (steps of 0.02 in ln V), and the shape and atoms relaxed, the pressure changes by +0.40 and −0.36 GPa, which is a bulk modulus of 18.9 GPa. Each 1% of volume changes a by 0.43%, b by 0.33% and c by 0.43%, and the angles too.", "The r²SCAN+rVV10 gap changes by +14 meV when squeezed and by −14 meV when stretched, so dE/d ln V is −0.68 eV and dE/dP is 35.8 meV per GPa.", "The least direct gap changes by +21 meV when squeezed and by −20 meV when stretched, so its dE/d ln V is −1.04 eV and its dE/dP is 54.7 meV per GPa.", "A slope of under 1 eV in the volume is within the method's error, so even its sign is unsure."]}, "run_times": {"this_property": ["Our DFT code, r²SCAN+rVV10 relaxation in a fixed cell, 7 runs (12 atoms, 108 k-points): from 9 s (1 step) to 21 s (5 steps) on 16 vCPUs (AMD EPYC), summing to 1.9 min.", "Our DFT code, r²SCAN+rVV10 single point with band energies, 3 runs (12 atoms, 30 k-points, bands at 35 k-points): 6 to 9 s each on 16 vCPUs (AMD EPYC), summing to 23 s.", "Together these used 36 vCPU-minutes."]}}